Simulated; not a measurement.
{"formula": "LiY6Al5", "space_group": "Cmmm", "property": "orbital make-up of the electronic states", "method": {"name": "r²SCAN, with Löwdin's projections of the states", "program": "our DFT code", "known_error": "In our tests on 61 crystals, our DFT code and VASP agreed within 0.05 eV on a centre and 1 point on a share nine times in ten, but another choice of orbitals often changes a share by 10 to 60% of itself, and typically moves a centre by 0.1 eV, or by 0.3 for an early metal's d and 0.7 for a metal's p."}, "notes": ["Our DFT code projects the states on free atoms' orbitals, made orthogonal by Löwdin's method, and our own script averages over energy, so counts and shares are approximate.", "A shell's centre is the mean energy of the middle 80% of its filled states, over all its element's atoms, and its marks are the means around their 10% and 90% points. Its count includes its share of the bonds, so a formally empty shell has one too.", "Energies are from the Fermi level, and states are counted down to −17 eV. A shell may have gaps between its marks, so its centre is a mean and needn't be a level. Weight in a distant band can pull a mark far out, and the centre too.", "Densities of states are of both spins, and are converged to about 5%, except beside narrow peaks and in dips. Those at the Fermi level are averaged over about 0.1 eV, so beside a steep edge they take in its tail.", "The rest of the states lies in shells that aren't named, such as most elements' outer s, or in no orbital, as between the atoms. Most metals' empty p shells aren't projected on, so their neighbours' counts and shares take in part of that weight.", "The d shell of Y is wide enough to take in part of the neighbours' states, so its weight in the filled states and at the Fermi level can be too high."], "structure": {"cell": {"a": 5.129, "b": 15.409, "c": 7.19}, "sites": [["Li", "2a", 0, 0, 0], ["Y", "4l", 0, 0.5, 0.252], ["Y", "8n", 0, 0.1679, 0.2486], ["Al", "2d", 0, 0, 0.5], ["Al", "4i", 0, 0.3397, 0], ["Al", "4j", 0, 0.3338, 0.5]], "relaxed_in": "r²SCAN", "starting_structure": "a calculated one from the Alexandria database"}, "values": {"filled_shells": {"Y 4d": {"electrons_per_atom": 2.2, "centre_eV": -1.74, "lower_mark_eV": -4.8, "upper_mark_eV": -0.3}, "Al 3p": {"electrons_per_atom": 2.3, "centre_eV": -1.88, "lower_mark_eV": -4.3, "upper_mark_eV": -0.6}}, "states_at_the_fermi_level_per_eV_per_atom": 0.4, "mean_states_per_eV_per_atom_in_ranges_from_the_fermi_level": {"−1.5 to 0 eV": 0.65, "−0.3 to 0 eV": 0.45, "0 to 0.3 eV": 0.39, "0 to 1.5 eV": 0.76}, "shares_at_the_fermi_level_percent": {"Y 4d": 74, "Al 3p": 17, "the rest": 9}, "states_at_the_fermi_level_per_eV_per_atom_of_its_element": {"Y 4d": 0.6, "Al 3p": 0.17}}, "ground_state": {"method": "r²SCAN", "program": "our DFT code", "energy_above_hull_meV_per_atom": 4, "magnetic_order": "none"}, "notes_on_the_results": {"notes": ["Within 1.5 eV of the Fermi level the density of states, per eV and atom and averaged over about 0.1 eV, is highest (1.34) at +1.45 eV. Within 1.5 eV of the Fermi level it is lowest (0.33) at +0.45 eV."]}, "run_times": {"this_property": ["Our DFT code, r²SCAN single point with density of states (12 atoms, 245 k-points, 1,764-point k-mesh for the density of states): 2.0 min on 16 vCPUs (Intel Xeon)."]}}